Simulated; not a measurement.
{"formula": "Tl3Ce3NpSe8", "space_group": "R-3m", "property": "a calculation that gave no result", "of": {"calculation": "a fit to the energies of spin orders", "settings": {"transition": "Curie"}}, "method": {"name": "a fit to the energies of spin orders, for the crystal as relaxed in r²SCAN+rVV10", "program": "The DFT code for the ground state"}, "notes": ["The remaining notes are on the crystal's structure and ground state.", "r²SCAN leaves the 4f electron of trivalent Ce at the Fermi level, which can make an insulator a metal. A partly filled 4f shell has several states in r²SCAN, and a calculation can end in one that is up to 0.1 eV per atom above the lowest.", "A partly filled 5f shell has several states in r²SCAN, and a calculation can end in one that is up to 0.1 eV per atom above the lowest, with another gap and another ranking of the magnetic orders.", "The ground state's moments on neptunium are the spins alone, without the orbital moments that spin–orbit coupling brings. The real moments on neptunium, and their order, may be quite different, or they may vanish.", "r²SCAN puts the filled 5f levels of neptunium too high and the empty ones too low, so the real gap may be much wider than r²SCAN's.", "r²SCAN+rVV10 can choose the wrong magnetic order, or give one to a crystal that really has none."], "structure": {"cell": {"a": 8.588, "c": 22.879}, "sites": [["Tl", "9d", 0.5, 0, 0.5], ["Ce", "9e", 0.5, 0, 0], ["Np", "3a", 0, 0, 0], ["Se", "6c", 0, 0, 0.2625], ["Se", "18h", 0.1599, 0.8401, 0.0686]], "relaxed_in": "r²SCAN+rVV10", "starting_structure": "a calculated one from the Alexandria database"}, "ground_state": {"method": "r²SCAN+rVV10", "program": "dft", "energy_above_hull_meV_per_atom": 32, "magnetic_order": "ferromagnetic"}, "notes_on_the_results": {"notes": ["The calculation in r²SCAN+rVV10 gave no ordering temperature. The couplings were to be fitted to the energies of collinear orders. 14 runs were made, in cells of up to 30 atoms, of which 5 are left out, for moments that changed their sizes or directions. The k-meshes have 24 to 50 points. That leaves too few to fix the couplings, so there are no values. Spins that turn over or change size with their order don't follow a Heisenberg model."]}, "run_times": {"this_calculation": ["r²SCAN+rVV10 single point, 14 runs (spin-polarised): from 2.2 min (15 atoms, 50 k-points) to 90 min (30 atoms, 24 k-points) on 16 vCPUs, summing to 6.1 h.", "r²SCAN+rVV10 single point, with its SCF unconverged, 2 runs (30 atoms, 24 k-points, spin-polarised): 6.5 to 14 min each on 16 vCPUs.", "Together these used 104 vCPU-hours."]}}